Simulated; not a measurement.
{"formula": "CsZnAcF6", "space_group": "Imma", "property": "effective masses", "method": {"name": "r²SCAN without spin–orbit coupling or phonons, as the bare bands' conductivity masses, averaged over each edge's carriers at 300 K", "program": "The DFT code and BoltzTraP2 26.3.1", "known_error": "In our tests against HSE06 with spin–orbit coupling, r²SCAN's mean masses were 8% off for the electrons of 12 semiconductors and 13% off for the holes of nine, which were mostly too light."}, "notes": ["A carrier's mass is the harmonic mean over directions.", "The distance to the next band is the least at one k-point, among the states within 0.1 eV of the edge.", "Values are capped at 50 mₑ. A heavier mass is only rough, and the interpolation's noise can make it far too light.", "Coordinates of k are in the reciprocal axes of the conventional cell.", "The remaining notes are on the crystal's structure and ground state.", "The gap of a halide in r²SCAN is typically 25 to 35% too narrow, by our tests."], "values": {"electron_mass_mₑ": 0.49, "electron_masses_by_direction_mₑ": {"along a": 0.48, "along c": 0.5, "along b": 0.51}, "electron_density_of_states_mass_mₑ": 0.49, "effective_density_of_conduction_states_at_300_K_per_cm3": 8.6e+18, "conduction_bottom_at": "Γ", "distance_to_the_next_conduction_band_eV": 1.62, "hole_mass_mₑ": 2.8, "hole_masses_by_direction_mₑ": {"along c": 1.5, "along b": 2.5, "along a": "over 50"}, "hole_density_of_states_mass_mₑ": 6.7, "effective_density_of_valence_states_at_300_K_per_cm3": 4.4e+20, "valence_top_at": "zone-boundary point k = (0, 0, 1)", "distance_to_the_next_valence_band_eV": 0.22}, "structure": {"cell": {"a": 7.666, "b": 8.315, "c": 10.353}, "sites": [["Cs", "4e", 0, 0.25, 0.5818], ["Zn", "4c", 0.25, 0.25, 0.25], ["Ac", "4a", 0, 0, 0], ["F", "4e", 0, 0.25, 0.1681], ["F", "4e", 0, 0.25, 0.8762], ["F", "16j", 0.2263, 0.0749, 0.3828]], "relaxed_in": "r²SCAN", "starting_structure": "a calculated one from the Alexandria database"}, "ground_state": {"method": "r²SCAN", "program": "dft", "energy_above_hull_meV_per_atom": 87, "magnetic_order": "none"}, "notes_on_the_results": {"notes": ["The valence band comes within 0.02 eV of its top at Γ too.", "Holes, whose edge lies at the zone-boundary point k = (0, 0, 1): 1.54 mₑ along c, 2.48 along b and 370 along a, with a harmonic mean of 2.84. Their band comes within 0.02 eV of that edge at Γ, where the gap counts as direct. Their density-of-states mass, with all bands and valleys, is 6.74 mₑ. At the edge's own wavevector, the next band lies 0.44 eV lower. Among the states within 0.1 eV of the edge, that vertical distance falls to about 0.22 eV."]}, "run_times": {"this_property": ["r²SCAN single point with band energies, 5 runs (18 atoms, 3×3×3 k-mesh): from 10 s (bands at 38 k-points) to 71 s (bands at 320 k-points) on 16 vCPUs (Intel Xeon), summing to 3.9 min.", "BoltzTraP2, band interpolation and Boltzmann transport (18 atoms, 4 bands, 493 irreducible k-points): 4 s on 4 vCPUs (Intel Xeon).", "Together these used 62 vCPU-minutes."]}}